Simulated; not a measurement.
{"formula": "MgCrIr2", "space_group": "P4/mmm", "property": "optical response and colour of a metal", "method": {"name": "r²SCAN", "program": "dft", "known_error": "In our tests on 21 metals, its reflectance near 633 nm missed the measured one by 4 percentage points in the median, but by 19 to 28 in copper, TiN and AuAl₂, and in an earlier test by 38 in VN."}, "notes": ["The spectrum is that of independent particles, without local fields or spin–orbit coupling. The free electrons' damping isn't calculated, but taken as 0.1 eV. The transitions between bands are smeared by 0.1 eV, and their lifetimes, which would smooth peaks and dips, are left out.", "A reflectance is a flat surface's at normal incidence, and the colour is that of its mirror reflection in daylight. They and ε are means over polarisations. The film is free-standing and has that mean ε, and the sunlight is AM1.5G. The sphere is far smaller than the wavelength, and a value for a range is a mean over photon energy.", "These are the figures of the magnetic order that is given, and can change much with that order. The plasma energy and colour can be far off if the moments are false. Its magnetic order, with its orbitals, has less symmetry than the structure, and so adds to any difference between polarisations. Domains, or warmth, would average that part out.", "The lowest plasmon is taken as the first energy at which ε₁ rises through zero with an ε₂ under 2, or under 5 if that zero is sharp. The strongest peak of energy loss can lie far higher. Over 8 eV ε₁ often grazes zero, so the plasmon can be many eV wide, and another zero could have counted. Its energy hasn't been tested against measurement.", "The remaining notes are on the crystal's structure and ground state.", "r²SCAN puts the magnetic metals Cr, Fe and Co too low in energy beside many of their compounds, so one that has been made can seem unstable, most of all where that element is among its competing phases.", "r²SCAN can give a metal moments that are too large, or that the real one lacks, and can choose the wrong order."], "caution": "The crystal's structure or ground state is in some doubt; see the notes after the results.", "structure": {"cell": {"a": 3.033, "c": 6.163}, "sites": [["Mg", "1a", 0, 0, 0], ["Cr", "1b", 0, 0, 0.5], ["Ir", "2h", 0.5, 0.5, 0.265]], "relaxed_in": "r²SCAN", "starting_structure": "a calculated one from the Alexandria database"}, "values": {"unscreened_plasma_energy_of_free_electrons_eV": 3.61, "polarisation_of_plasmon_and_onset": "across c", "lowest_plasmon_eV": 17.1, "interband_onset_eV": null, "reflectance_percent": {"450 nm": 58, "550 nm": 62, "633 nm": 62, "650 nm": 62}, "permittivity_at_633_nm": {"ε1": -2.8, "ε2": 34}, "interband_ε2": {"0.5 eV": 38, "0.75 eV": 30, "1 eV": 34, "1.25 eV": 41, "1.5 eV": 46, "2 eV": 32, "3 eV": 21, "5 eV": 11}, "plasmonic_quality_−ε1/ε2_at_633_nm": 0.08, "colour_CIELAB": {"L*": 82, "a*": -1, "b*": 4, "C*": 4}, "sunlight_absorbed_by_an_opaque_piece_percent": 39, "daylight_through_a_10_nm_film_percent": 15, "width_of_hyperbolic_range_eV": null, "absorption_of_a_small_sphere_in_water_um2_per_um3": {"400 to 700 nm": 10, "700 to 1350 nm": 3.1}, "mean_interband_ε2_from_800_to_2500_nm": 37}, "ground_state": {"method": "r²SCAN", "program": "dft", "energy_above_hull_meV_per_atom": 10, "magnetic_order": "antiferromagnetic"}, "notes_on_the_results": {"notes": ["The free electrons' plasma energy is 3.61 eV (4.3 across c and 1.4 along c). The plasmon is given for light polarised across c, where the crystal conducts best. That polarisation's ε₁ first rises through zero at 0.79 eV, but with an ε₂ of 35 that is too damped to count as a plasmon. The lowest zero that is sharp, or has little loss, is the plasmon at 17.10 eV.", "Up to 8 eV, the mean ε₂ of the transitions between bands has a local peak of 46 at 1.5 eV. For light polarised across c, the ε₂ of the transitions between bands is already over 1 at 0.3 eV, the lowest energy that is looked at, so no onset is given. A clear window, in which it stays under 1 just above the plasmon, is looked for only where the plasmon lies under 5 eV.", "At 633 nm, by axis, ε is 3.6 + 29i across c and −16 + 43i along c. Depending on the polarisation, the reflectance runs from 52 to 72%, a contrast of 19 points by the unrounded values.", "The absorption of a small sphere of it in water has no strong, clear peak between 0.5 and 5 eV, but rises to 51 μm² per μm³ by 5 eV. The sphere's plasmon needs ε₁ near −3.5 and a small ε₂.", "From 0.3 eV, the lowest energy that is looked at, to 0.35 eV the crystal is hyperbolic: ε₁ is negative for one polarisation and positive for another, and in both larger in size than ε₂. The loss matters least at 0.30 eV, where ε is −125 + 112i across c and 50 + 26i along c. Its upper end is set by the negative ε₁, and just beyond it ε is −112 + 113i across c.", "The order of its spins splits polarisations that the structure makes alike, so its contrast between polarisations and any hyperbolic range may owe something to that order, and aren't given as values.", "The remaining notes are on the crystal's structure and ground state.", "The crystal's relaxation moved far from the starting structure.", "In its magnetic order, a distortion strains the crystal by up to 0.2%, which is averaged out in the structure that is given."]}, "run_times": {"this_property": ["r²SCAN single point with independent-particle optics (8 atoms, 704 k-points, 352-point k-mesh for the optics, 125 bands, k·p interpolation between the k-points, spin-polarised): 1.7 min on 16 vCPUs (Intel Xeon)."]}}